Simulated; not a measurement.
{"formula": "SrLaFe2O6", "space_group": "R32", "property": "band gap", "method": {"name": "HSE06, without phonons or spin–orbit coupling", "program": "dft", "known_error": "In our tests HSE06 and r²SCAN disagreed on which magnets are half-metals, as on Co₂MnSi and Co₂FeSi, and we have no test of one spin's gap against measurement."}, "notes": ["HSE06 exaggerates a metal's splitting of the spins, and can make a half-metal of one that really has no such gap, or no moments.", "The calculation keeps the crystal's symmetry, so it could miss a gap that needs orbitals or charges to order, or atoms to pair.", "The remaining notes are on the crystal's structure and ground state.", "r²SCAN+U can choose the wrong magnetic order, or give one to a crystal that really has none."], "caution": "The crystal's structure or ground state is in some doubt; see the notes after the results.", "structure": {"cell": {"a": 5.524, "c": 13.387}, "sites": [["Sr", "3a", 0, 0, 0], ["La", "3b", 0, 0, 0.5], ["Fe", "6c", 0, 0, 0.2501], ["O", "9d", 0.4613, 0, 0], ["O", "9e", 0.5516, 0, 0.5]], "relaxed_in": "r²SCAN+U (U = 2.5 eV on Fe)", "starting_structure": "a calculated one from the Materials Project"}, "values": {"band_gap_eV": 0.0, "gap_of_one_spin_eV": 2.77, "sizes_of_the_largest_moments_within_atomic_spheres_μB": {"Fe": 3.8, "O": 0.13}}, "ground_state": {"method": "r²SCAN+U", "program": "dft", "energy_above_hull_meV_per_atom": 13, "band_gap_eV": 0.0, "magnetic_order": "ferromagnetic"}, "notes_on_the_results": {"notes": ["It is a half-metal in HSE06: the minority spin has a gap of 2.77 eV, with the Fermi level about 1.3 eV above the gap's lower edge.", "In r²SCAN+U it is a half-metal too.", "The remaining notes are on the crystal's structure and ground state.", "Another structure of this formula, one built by analogy with a form of CaLaFe₂O₆, in space group P2_1/m, lies 6 meV per atom below the crystal.", "The Fe ions lie on a symmetry axis and, by a rough count from the net moment, may have their d level partly filled, and no run started from a Jahn–Teller distortion that alternates from ion to ion. So r²SCAN+U could have missed a gap that needs such a distortion, or an order of the orbitals or charges.", "The crystal comes out as a metal with its U, which suits insulators: a U favours moments, and an order of charges or orbitals that would open a gap can be missed."]}, "run_times": {"this_property": ["HSE06 single point with band energies, 2 runs (10 atoms, 5×5×5 k-mesh, bands at 5 k-points, spin-polarised): 59 to 60 s each on 16 vCPUs (AMD EPYC).", "PBEsol+U single point, 2 runs (10 atoms, 3×3×3 k-mesh, spin-polarised): 6 s each on 4 vCPUs (AMD EPYC).", "PBEsol+U search for the lowest filling of the orbitals (10 atoms, 3×3×3 k-mesh, spin-polarised, light settings): 28 s on 4 vCPUs (AMD EPYC).", "Together these used 34 vCPU-minutes."]}}